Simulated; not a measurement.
{"formula": "Rb5LiO2Te", "space_group": "P4/mmm", "property": "point defect", "of": {"defect": "Ni on Li's site"}, "method": {"name": "HSE06 supercell at one k-point, with the atoms held where r²SCAN+rVV10 left them after a search in PBEsol, and corrected for its size", "program": "VASP 6.6.1, with our DFT code for the band gap and the permittivities, and pydefect 0.10.1 for the correction", "known_error": "Twelve levels of V to Ni in five semiconductors, none an oxide or halide, lay 0.2 eV too near the valence band on average and up to 0.75."}, "notes": ["Charges from +3 to −1 were calculated, in a supercell of 54 atoms whose images lie 12.3 Å apart. There, at one mean-value k-point, away from Γ, VASP relaxed 21 defect structures with PBEsol, and then, with r²SCAN+rVV10, the best at each charge that the defect held. A relaxation stops, often at its first step in the second functional, once it is predicted to gain under 4 meV more in the first or 8 meV in the second, and that gain is counted. One that runs out of steps may have up to 50 meV left. The size correction (after Kumagai and Oba) uses a static permittivity of 7.4 to 7.7 by axis.", "Where Ni has a partly filled d or f shell, its levels are less sure, since its structures and spins come from semilocal functionals, and a hybrid too can misplace such a shell.", "Only the nearest neighbours are listed, so longer bonds may be left out.", "The remaining notes are on the crystal's structure and ground state.", "Without spin–orbit coupling, a narrow gap in r²SCAN+rVV10 of a compound of Sb, Te, Hg or Tl can be too wide as well as too narrow."], "structure": {"cell": {"a": 5.541, "c": 9.422}, "sites": [["Rb", "1a", 0, 0, 0], ["Rb", "4i", 0, 0.5, 0.2624], ["Li", "1b", 0, 0, 0.5], ["O", "2g", 0, 0, 0.3127], ["Te", "1c", 0.5, 0.5, 0]], "relaxed_in": "r²SCAN+rVV10", "starting_structure": "a calculated one from the Alexandria database"}, "values": {"host_band_gap_eV": 1.95, "stable_charges": [1, 0], "further_charges_may_be_stable": true, "transition_levels": [{"charges": "+1/0", "above_valence_band_eV": 1.35, "below_conduction_band_eV": 0.6}]}, "ground_state": {"method": "r²SCAN+rVV10", "program": "our DFT code", "energy_above_hull_meV_per_atom": 41, "magnetic_order": "none"}, "notes_on_the_results": {"notes": ["VASP then ran HSE06 on four of the defect's structures and on the perfect cell, with the atoms held. Those are the states that were stable in r²SCAN or might become so, with any other spin that lay lowest in PBEsol but that neither of the two could hold, and the hybrid hasn't tested any other charge. The valence-band top is the perfect cell's highest level, moved by r²SCAN's step from its k-point to the true top, and the gap of 2.0 eV is HSE06's by our DFT code. These values leave out spin–orbit coupling, which hardly changes the ground state's gap.", "As the Fermi level rises through the gap, the defect's charge goes from +1 to 0. (+1/0) lies 1.35 eV above the valence-band top and 0.60 eV below the conduction-band bottom. No negative state was found to be stable in the gap.", "Counting from the valence-band top, the study from r²SCAN+rVV10's energies, in the same gap, has (+1/0) at 1.35 eV.", "At a charge of +1, with two unpaired electrons and 69% of the atoms' spin on one Ni, it has 2 O at 1.68 Å, where Li had 2 O at 1.77 Å. At a charge of 0, with one unpaired electron and 83% of the atoms' spin on one Ni, it has 2 O at 1.75 Å, where Li had 2 O at 1.77 Å.", "In HSE06 some of the charge is in a band at a charge of −1, so that state is left out.", "At a charge of +3 the run of a structure that isn't among the stable ones in r²SCAN didn't finish soundly, and is left out."]}, "run_times": {"this_property": ["Our DFT code, r²SCAN single point, 2 runs (9 atoms): 4 s (36 k-points) and 12 s (128 k-points) on 4 vCPUs.", "Our DFT code, r²SCAN single point with band energies, 3 runs (9 atoms): from 4 s (36 k-points, bands at 13 k-points) to 14 s (64 k-points, bands at 4 k-points) on 4 vCPUs, summing to 32 s.", "Our DFT code, HSE06 single point with band energies (9 atoms, 75 k-points, bands at 1 k-point): 70 s on 16 vCPUs (Intel Xeon).", "Our DFT code, r²SCAN DFPT Γ-point phonons, permittivity and Born charges with their ground state (9 atoms, 72 k-points, further k-points of its own for the field's response): 58 s on 16 vCPUs (AMD EPYC).", "pydefect, finite-size charge corrections, 24 runs: 1 to 3 s each on 4 vCPUs (AMD EPYC), summing to 51 s.", "Its runs, timed or not, include those on the perfect crystal, and the semilocal search for the defect's structures."]}}